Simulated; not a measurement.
{"formula": "Rb2GeAs2", "space_group": "Ibam", "property": "spin–orbit splittings at the band edges", "method": {"name": "r²SCAN with spin–orbit coupling", "program": "dft", "known_error": "In our tests on 11 semiconductors with no atom heavier than tellurium, r²SCAN's split-off energies were typically 5% under the measured ones (in Carrier and Wei, arXiv:cond-mat/0403409), while its gaps are usually too narrow, and its spin splittings have had only one test against measurement (Sakano et al., arXiv:1205.3005)."}, "notes": ["The bands, and so the gap, were made self-consistent with spin–orbit coupling, with no atom moved.", "The crystal has an inversion, which with time reversal keeps every level twofold, so no band's spins are split.", "Coordinates of k are in the reciprocal axes of the conventional cell.", "The remaining notes are on the crystal's structure and ground state.", "The gap in r²SCAN+rVV10 is typically 20 to 30% too narrow, by our tests."], "values": {"r²SCAN_gap_without_the_coupling_eV": 1.18, "r²SCAN_gap_with_the_coupling_eV": 1.18, "valence_top_at": "zone-boundary point k = (0, 1, 0)", "conduction_bottom_at": "near k = (0, 0.02, 0.6)", "valence_spin_splitting_meV": 0, "valence_spin_splitting_coefficient_α_eV_Å": 0, "conduction_spin_splitting_meV": 0, "conduction_spin_splitting_coefficient_α_eV_Å": 0}, "structure": {"cell": {"a": 7.242, "b": 13.837, "c": 6.566}, "sites": [["Rb", "8j", 0.1649, 0.3563, 0], ["Ge", "4a", 0, 0, 0.25], ["As", "8j", 0.1669, 0.0995, 0]], "relaxed_in": "r²SCAN+rVV10", "starting_structure": "a calculated one from the Alexandria database"}, "ground_state": {"method": "r²SCAN+rVV10", "program": "dft", "energy_above_hull_meV_per_atom": 0, "magnetic_order": "none"}, "notes_on_the_results": {"notes": ["Without the coupling, neither edge is a threefold level that lies clear of the other bands, so no split-off energy is given."]}, "run_times": {"this_property": ["r²SCAN single point, 2 runs (10 atoms): 10 s (32 k-points) and 22 s (135 k-points) on 4 vCPUs (Intel Xeon).", "r²SCAN single point with band energies, 3 runs (10 atoms, 32 k-points): from 17 s (bands at 20 k-points) to 29 s (bands at 62 k-points) on 4 vCPUs (Intel Xeon), summing to 67 s.", "r²SCAN+SOC single point with band energies (10 atoms, 32 k-points, with a search for the band edges over many further k-points): 9 s on 16 vCPUs (AMD EPYC).", "Together these used 9.0 vCPU-minutes."]}}